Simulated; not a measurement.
{"step": "Rh(CH2CHCHCH2)(Cp)* → Rh(CH2CHCCH2)(Cp)* + H*", "abbreviations": {"Cp": "cyclopentadienyl, C5H5"}, "face": "Rh(211)", "about": "Part of a network of reactions for the thermal atomic layer deposition of Rh on itself. The slab was cut from the crystal at rev-vdW-DF2's lattice (a = 3.811 Å), and is 8.4 Å thick, with its lowest 50% of atoms held. It has (111) terraces three atoms wide, between (100) steps. In rev-vdW-DF2's tests of this slab with Cl, CO and an adatom, a finer k-mesh than the energies' moved an energy of adsorption by up to 0.02 eV (1.3%), a wider cell (where the site was the same) by 0.006 eV (0.4%), and more held layers by 0.03 eV (1.7%), where the percentages are of those energies' mean size. The clean slab has no moment in rev-vdW-DF2, but r²SCAN+rVV10 has a magnetic state that is 2 meV an atom lower, which isn't used.", "method": "Plane-wave PAW DFT in our DFT code. rev-vdW-DF2 made the structures and vibrations, from starts that learned potentials proposed, and r²SCAN+rVV10, optB88-vdW and RPBE are single points on those structures. optB88-vdW is close kin to rev-vdW-DF2, so their agreement shows little, and RPBE has no dispersion, so it binds large fragments too weakly. A star marks what is adsorbed. Each fragment is alone in its cell on a clean face, where a film that grows is crowded and rough. Energies are electronic, with no zero-point energy unless they say so. The slab is Rh120, with its lowest 60 atoms held, in a cell of 1.78 nm² by 25 Å, with a dipole correction. Its k-mesh is 2×2 shifted for structures and 2×2 shifted for energies, which are extrapolated from a Gaussian smearing of 0.2 eV. Each energy had a search for lower electronic states. rev-vdW-DF2's also tested for a magnet, and the other methods have spin only where it found one. Wavenumbers are with the slab held still, so by the reduced mass the stretch of a bond to one of its atoms is too low, by up to about half where that atom is much the lighter. Reactants and products are each at their lowest found, and apart, from runs that aren't among those timed here. For a metal complex that any cycle doses, a whole silane, H2, O2, O3 and N2O, that is only among the forms in which it lands from the gas. Free molecules and solids were relaxed in rev-vdW-DF2 too, in cells and meshes of their own, and each method has one cutoff for them and the slab. Atoms count as bonded within 1.22 times the sum of their covalent radii plus 0.1 Å, and hollows of different stacking aren't told apart.", "search": "The learned potential PET-MAD began 18 scans and 40 guesses with the bonds half made, and refined the lowest, which it also tried at 24 other places. Another learned potential climbed from 32 copies of the lowest tops. DFT tried 1 of the lowest paths, and a lower one may exist. Moves between sites and conformers are taken to be faster than the step. One calculator jumped between all these structures, which is the likely cause of any warning on its trajectory's energy.", "known_errors": ["Against 15 barriers of small molecules on Ru, Rh, Ir and NiAl, derived from measurements (three are those of functionals that match molecular beams, one of them RPBE), the mean absolute error was 0.41 eV (46% of the mean size) in rev-vdW-DF2, 0.50 (55%) in r²SCAN+rVV10, 0.35 (39%) in optB88-vdW and 0.16 (18%) in RPBE. On average rev-vdW-DF2 put the 7 from the gas 0.56 eV (77%) too low, the 5 splittings on the surface 0.29 eV (31%) too low and the 3 recombinations 0.28 eV (22%) too high. In rev-vdW-DF2, 29 differences between them of over 0.2 eV (0.87 on average) were 58% off, and 86% had the right sign. So rev-vdW-DF2 missed our pass mark (0.2 eV and 25%, with differences under 50% off and 85% right in sign). RPBE met it. Trends between faces are barely tested. No measured case had a halogen, a precursor or a large ligand, or was on Mo or a silicide.", "In all 26 whole reactions that were checked against tabulated enthalpies (of metal halides, carbonyls and RuO₄), all four methods put the way from the gaseous precursor to the film too far uphill, by a mean 1.6 to 1.9 eV a molecule (47% to 57% of the mean size). Their spread doesn't show this error, and how it's shared among the steps is unknown.", "A random 162 steps were searched again on PET-MAD alone, about three times as hard and from another seed. In rev-vdW-DF2 its top was over 0.1 eV lower (about 14% of a typical barrier) in 24, and that much higher in 11. Only 10 of the lower ones were converged saddles that lead to the products, and those were at most 0.5 eV lower.", "As a test of the program alone, VASP made r²SCAN+rVV10 single points on the same structures for 1099 steps of smaller fragments without spin. Its barriers differed from our DFT code's by a mean 0.004 eV (0.6% of their mean size), and by at most 0.03."], "outcome": "The top is a saddle that was converged on DFT's forces, with a negative curvature along its mode. DFT relaxations from its two sides gave the structures before and after it. Those could stop at 0.05 eV/Å, so either may be a shelf and no true minimum.", "top_above_the_reactants_eV": {"rev-vdW-DF2": 0.98, "r²SCAN+rVV10": 1.0, "optB88-vdW": 1.13, "RPBE": 1.17, "range": "0.19 eV, 18% of their mean size (0.15 eV without RPBE)"}, "top_above_the_free_molecule_eV": {"rev-vdW-DF2": -2.86, "r²SCAN+rVV10": -3.38, "optB88-vdW": -2.66, "RPBE": -0.08, "range": "3.30 eV, 147% of their mean size (0.72 eV without RPBE)", "signs": "agree"}, "reaction_energy_eV": {"rev-vdW-DF2": -0.77, "r²SCAN+rVV10": -0.84, "optB88-vdW": -0.63, "RPBE": -0.7, "range": "0.21 eV, 29% of their mean size (0.21 eV without RPBE)", "signs": "agree"}, "rates": {"about": "By transition-state theory, at kT/h over the highest in free energy of the top and the two sides, with no tunnelling, diffusion or count of equivalent paths. Where two fragments meet, a constant is per site, and is to be multiplied by both coverages. The adsorbate's atoms vibrate harmonically on a rigid slab, with imaginary modes and those under 50 cm⁻¹ raised to that, which understates the entropy of what is loosely bound.", "°C": [200, 300, 400], "forward": {"rev-vdW-DF2_zero_point_change_to_the_top_eV": -0.17, "rev-vdW-DF2_prefactor_over_the_top_at_300_°C_per_s": "3.3e+12", "log10_rate_constant_per_s": {"rev-vdW-DF2": [3.9, 5.4, 6.5], "r²SCAN+rVV10": [3.6, 5.2, 6.3], "optB88-vdW": [2.2, 4.1, 5.4], "RPBE": [1.8, 3.7, 5.1], "range": [2.1, 1.7, 1.4], "range_without_RPBE": [1.7, 1.3, 1.1]}}, "backward": {"rev-vdW-DF2_zero_point_change_to_the_top_eV": -0.06, "rev-vdW-DF2_prefactor_over_the_top_at_300_°C_per_s": "9.2e+12", "log10_rate_constant_per_s": {"rev-vdW-DF2": [-5.1, -1.9, 0.4], "r²SCAN+rVV10": [-6.1, -2.8, -0.4], "optB88-vdW": [-5.2, -2.0, 0.3], "RPBE": [-6.4, -2.9, -0.5], "range": [1.3, 1.0, 0.9], "range_without_RPBE": [1.0, 0.9, 0.8]}}, "from_the_gas": {"about": "Of an ideal gas that is trapped at every collision, and then either leaves or takes this step, on 15 sites a nm².", "collisions_per_site_and_s_at_10_Pa": [5400.0, 4900.0, 4500.0], "log10_chance_per_collision": {"rev-vdW-DF2": [0.0, 0.0, 0.0], "r²SCAN+rVV10": [0.0, 0.0, 0.0], "optB88-vdW": [0.0, 0.0, 0.0], "RPBE": [-2.1, -2.6, -2.9], "range": [2.1, 2.6, 2.9], "range_without_RPBE": [0.0, 0.0, 0.0]}}}, "in_rev-vdW-DF2": {"apart": {"Rh(CH2CHCHCH2)(Cp)*": "Rh to 5 Rh; C to 2 Rh; C to 1 Rh (×4)", "Rh(CH2CHCCH2)(Cp)*": "Rh to 5 Rh; C to 1 Rh (×5); C to 2 Rh (×2); H to 1 Rh", "H*": "H to 2 Rh"}, "along_the_path": {"before": {"eV_against_the_top_on_the_structures_mesh": -0.98, "parting_C7–H8_Å": 1.1, "bonded": "Rh to 5 Rh; C to 2 Rh; C to 1 Rh (×4)"}, "top": {"eV_against_the_top_on_the_structures_mesh": 0.0, "parting_C7–H8_Å": 1.52, "bonded": "Rh to 5 Rh; C to 1 Rh (×4); C to 2 Rh; H to 2 Rh"}, "after": {"eV_against_the_top_on_the_structures_mesh": -0.6, "parting_C7–H8_Å": 3.56, "bonded": "Rh to 5 Rh; C to 1 Rh (×4); C to 2 Rh; H to 2 Rh"}}, "at_the_top": {"bonds_to_the_slab_Å": {"Rh1–Rh(s)": [2.55, 2.65, 2.71, 2.73, 2.75], "C2–Rh(s)": [2.14], "C5–Rh(s)": [2.15], "C7–Rh(s)": [2.04, 2.23], "H8–Rh(s)": [1.75, 1.93], "C12–Rh(s)": [2.15], "C14–Rh(s)": [2.16]}, "own_bonds_Å": {"C2–C5": 1.47, "C5–C7": 1.5, "Rh1–C9": 2.17, "C7–C9": 1.51, "C12–C14": 1.45, "Rh1–C16": 2.34, "C14–C16": 1.48, "Rh1–C18": 2.13, "C16–C18": 1.43, "Rh1–C20": 2.31, "C12–C20": 1.47, "C18–C20": 1.44}, "bader_charge_e": -0.29, "bader_charges_e": {"Rh1": 0.24, "C2": -0.12, "C5": -0.08, "C7": -0.18, "C9": -0.1, "C12": -0.08, "C14": -0.11, "C16": -0.07, "C18": -0.08, "C20": -0.08}, "work_function_eV": {"clean": 5.14, "with_it": 4.49}, "d_band_centre_of_the_bonded_atoms_when_clean_eV": -1.76, "largest_move_of_a_slab_atom_Å": 0.17, "wavenumbers_cm-1": "715i 53 90 116 130 133 157 172 187 232 243 274 288 381 389 412 450 482 555 568 576 586 613 695 736 740 746 762 787 803 842 851 869 924 937 952 965 990 1018 1025 1051 1061 1073 1101 1203 1246 1265 1285 1342 1352 1354 1370 1382 2876 2896 2912 2922 2960 3013 3095 3102 3110 3119", "structure_Å": "Rh1 0.00 0.00 0.85; C2 2.24 4.55 1.78; H3 2.45 5.41 2.42; H4 2.61 3.60 2.21; C5 0.88 4.52 1.23; H6 0.13 5.22 1.65; C7 0.35 3.22 0.71; H8 -1.13 3.50 0.46; C9 0.17 2.03 1.61; H10 -0.74 2.13 2.23; H11 1.06 1.97 2.27; C12 -1.86 -1.78 2.27; H13 -2.85 -2.10 2.60; C14 -0.77 -2.67 1.90; H15 -0.79 -3.76 2.06; C16 0.48 -1.91 2.12; H17 1.47 -2.34 1.99; C18 0.18 -0.72 2.85; H19 0.87 -0.12 3.43; C20 -1.24 -0.53 2.72; H21 -1.81 0.28 3.18; Rh(s) -0.16 1.09 -1.45; Rh(s) 0.41 -1.53 -1.40; Rh(s) 2.26 0.21 -0.64; Rh(s) -2.41 0.70 0.00; Rh(s) -1.78 -1.94 0.13; Rh(s) 3.54 4.63 0.08; Rh(s) 1.19 5.54 -0.64; Rh(s) -0.67 3.73 -1.22; Rh(s) 1.76 2.83 -0.71; Rh(s) -3.00 3.31 0.02"}}, "notes": ["Whatever has over nine atoms other than H is in a wider cell than the rest. Each energy is taken against its own cell's clean slab."], "run_times": ["a search for a fragment's poses with the learned potential PET-MAD (141 atoms): 1,648 s on 16 vCPUs (AMD EPYC).", "a search for a step's saddles with the learned potential PET-MAD (141 atoms): 2,711 s on 16 vCPUs (Intel Xeon).", "rev-vdW-DF2 search for a saddle and its ends in our DFT code, with the learned potential PET-MAD choosing the steps, 2 runs (141 atoms): 2,171 to 2,909 s each on 16 vCPUs (Intel Xeon).", "rev-vdW-DF2 relaxation of a slab in our DFT code (120 atoms): 124 s on 16 vCPUs (AMD EPYC).", "rev-vdW-DF2 single point on a slab in our DFT code, with a search for lower electronic states, 3 runs (120 to 141 atoms): 351 to 1,635 s each on 16 vCPUs (Intel Xeon).", "r²SCAN+rVV10 single point on a slab in our DFT code, with a search for lower electronic states, 2 runs (120 to 141 atoms): 295 to 341 s each on 16 vCPUs (AMD EPYC).", "optB88-vdW single point on a slab in our DFT code, with a search for lower electronic states, 2 runs (120 to 141 atoms): 85 to 175 s each on 16 vCPUs (AMD EPYC, Intel Xeon).", "RPBE single point on a slab in our DFT code, with a search for lower electronic states, 2 runs (120 to 141 atoms): 115 to 174 s each on 16 vCPUs (AMD EPYC, Intel Xeon).", "searches for saddles and their ends with a learned potential, and not DFT (141 atoms): 30 s on one shared H100.", "rev-vdW-DF2 force constants of an adsorbate by finite differences in our DFT code, 4 runs (141 atoms): 1,403 to 6,786 s each on 16 vCPUs (AMD EPYC, Intel Xeon)."]}